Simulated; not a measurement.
{"formula": "Ba2GaMoO6", "space_group": "I4/mmm", "property": "Bader charges", "method": {"name": "r²SCAN+U (U = 2.7 eV on Mo), with Bader's analysis of the density", "program": "our DFT code", "known_error": "In our tests on over 100 crystals, our DFT code's and VASP's mean charges of an element differed by 0.01 e in the median, and by about 0.3 e at most, in perchlorates, where our DFT code's match a calculation with all the electrons."}, "notes": ["Sites are numbered by element in the order of the structure's list, and are given only where an element's atoms differ by 0.05 e or more.", "A Bader charge is not an oxidation state: in a salt it's usually smaller, and in an alloy it also counts how the atoms share the space.", "Our own script averages the atoms' charges, and gives any maximum of the density on a bond between two like atoms of a non-metal or metalloid to those atoms.", "The remaining notes are on the crystal's structure and ground state.", "The gap in r²SCAN+U may be too narrow, but a U on Mo or W can also open a gap in a crystal that is really a metal.", "r²SCAN+U can choose the wrong magnetic order, or give one to a crystal that really has none.", "A U can give moments to a compound with one d electron that really has none, as it does the metal SrVO₃, and VO₂, whose ions really pair."], "structure": {"cell": {"a": 5.707, "c": 7.96}, "sites": [["Ba", "4d", 0, 0.5, 0.25], ["Ga", "2a", 0, 0, 0], ["Mo", "2b", 0, 0, 0.5], ["O", "4e", 0, 0, 0.2602], ["O", "8h", 0.248, 0.248, 0]], "relaxed_in": "r²SCAN+U (U = 2.7 eV on Mo)", "starting_structure": "a calculated one from the Alexandria database"}, "values": {"mean_charges_e": {"Ba": 1.58, "Ga": 2.01, "Mo": 2.6, "O": -1.3}, "charges_of_unlike_sites_e": {"O1": -1.25, "O2": -1.32}, "mean_basin_volumes_Å3": {"Ba": 20.4, "Ga": 7.2, "Mo": 9.3, "O": 12.1}}, "ground_state": {"method": "r²SCAN+U", "program": "our DFT code", "energy_above_hull_meV_per_atom": 42, "magnetic_order": "antiferromagnetic"}, "run_times": {"this_property": ["Our DFT code, r²SCAN+U single point with Bader charges (20 atoms, 192 k-points, spin-polarised): 33 s on 16 vCPUs (AMD EPYC)."]}}